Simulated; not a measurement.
{"formula": "Nb6WIn", "space_group": "Pm-3", "property": "Bader charges", "method": {"name": "r²SCAN, with Bader's analysis of the density", "program": "our DFT code", "known_error": "In our tests on over 100 crystals, our DFT code's and VASP's mean charges of an element differed by 0.01 e in the median, and by about 0.3 e at most, in perchlorates, where our DFT code's match a calculation with all the electrons."}, "notes": ["A Bader charge is not an oxidation state: in a salt it's usually smaller, and in an alloy it also counts how the atoms share the space.", "Our own script averages the atoms' charges, and gives any maximum of the density on a bond between two like atoms of a non-metal or metalloid to those atoms.", "Electrons between the atoms, as in an electride, count as an atom's unless the density has a maximum there.", "The values leave out spin–orbit coupling."], "structure": {"cell": {"a": 5.253}, "sites": [["Nb", "6f", 0.2404, 0, 0.5], ["W", "1a", 0, 0, 0], ["In", "1b", 0.5, 0.5, 0.5]], "relaxed_in": "r²SCAN", "starting_structure": "a calculated one from the Alexandria database"}, "values": {"mean_charges_e": {"Nb": 0.36, "W": -1.23, "In": -0.92}, "mean_basin_volumes_Å3": {"Nb": 16.9, "W": 22.4, "In": 21.1}}, "ground_state": {"method": "r²SCAN", "program": "our DFT code", "energy_above_hull_meV_per_atom": 5, "magnetic_order": "none"}, "run_times": {"this_property": ["Our DFT code, r²SCAN single point with Bader charges (8 atoms, 686 k-points): 31 s on 4 vCPUs (AMD EPYC)."]}}